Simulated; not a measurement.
{"formula": "Mg2Pd3Au2", "space_group": "C2/m", "property": "plasma frequency and Fermi velocity", "method": {"name": "r²SCAN", "program": "The DFT code and BoltzTraP2 26.3.1", "known_error": "In our tests on 28 metals, its plasma frequencies missed the measured ones by 13% in the median and were mostly too high, most of all in the magnets Fe and FeSn, at 1.7 and 2.6 times the measured."}, "notes": ["BoltzTraP2 interpolated the bands from 1403 irreducible k-points. The sums over the Fermi surface are at 300 K, without spin–orbit coupling. The plasma frequency is Drude's, unscreened. All electrons are taken to have one mean free path λ, which isn't calculated. Correlations that make electrons heavier are left out."], "values": {"plasma_frequency_eV": 5.85, "rms_fermi_velocity_1e5_m_per_s": 7.78, "resistivity_times_mean_free_path_1e-16_ohm_m2": 11.7, "lowest_plasma_frequency_eV": 5.34, "highest_plasma_frequency_eV": 6.1, "resistivity_times_mean_free_path_along_best_axis_1e-16_ohm_m2": 10.5, "resistivity_times_mean_free_path_along_worst_axis_1e-16_ohm_m2": 13.6}, "structure": {"cell": {"a": 8.849, "b": 4.034, "c": 6.412, "beta": 100.08}, "sites": [["Mg", "4i", 0.2966, 0, 0.8359], ["Pd", "2a", 0, 0, 0], ["Pd", "4i", 0.1372, 0, 0.4281], ["Au", "4i", 0.4153, 0, 0.2747]], "relaxed_in": "r²SCAN", "starting_structure": "a calculated one from the Alexandria database"}, "ground_state": {"method": "r²SCAN", "program": "dft", "energy_above_hull_meV_per_atom": 60, "magnetic_order": "none"}, "notes_on_the_results": {"notes": ["The plasma frequency is 6.10 eV along b, 6.07 at 2° from [10−1] and 5.34 at 21° from [101], with a root mean square of 5.85. On their own k-mesh, these sums have 0.35 states per eV and atom at the Fermi level.", "The resistivity times λ is 10.5 × 10⁻¹⁶ Ω m² at 11° from [10−1], 11.5 along b and 13.6 at 8° from [101], with a harmonic mean of 11.7."]}, "run_times": {"this_property": ["r²SCAN single point with band energies, 5 runs (7 atoms, 432 k-points): from 10 s (bands at 199 k-points) to 19 s (bands at 1,403 k-points) on 16 vCPUs (AMD EPYC), summing to 72 s.", "BoltzTraP2, band interpolation and Boltzmann transport, 3 runs (7 atoms): from 10 s (4 bands, 199 irreducible k-points) to 24 s (5 bands, 1,403 irreducible k-points) on 4 vCPUs (AMD EPYC), summing to 46 s.", "Together these used 22 vCPU-minutes."]}}